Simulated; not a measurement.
{"formula": "ScZr5N4", "space_group": "C2/m", "property": "plasma frequency and Fermi velocity", "method": {"name": "r²SCAN", "program": "The DFT code and BoltzTraP2 26.3.1", "known_error": "In our tests on 28 metals, its plasma frequencies missed the measured ones by 13% in the median and were mostly too high, most of all in the magnets Fe and FeSn, at 1.7 and 2.6 times the measured."}, "notes": ["BoltzTraP2 interpolated the bands from 1102 irreducible k-points. The sums over the Fermi surface are at 300 K, without spin–orbit coupling. The plasma frequency is Drude's, unscreened. All electrons are taken to have one mean free path λ, which isn't calculated. Correlations that make electrons heavier are left out."], "values": {"plasma_frequency_eV": 3.15, "rms_fermi_velocity_1e5_m_per_s": 3.74, "resistivity_times_mean_free_path_1e-16_ohm_m2": 20.2, "lowest_plasma_frequency_eV": 2.12, "highest_plasma_frequency_eV": 4.31, "resistivity_times_mean_free_path_along_best_axis_1e-16_ohm_m2": 11.4, "resistivity_times_mean_free_path_along_worst_axis_1e-16_ohm_m2": 38.6}, "structure": {"cell": {"a": 13.84, "b": 3.278, "c": 6.591, "beta": 104.25}, "sites": [["Sc", "2a", 0, 0, 0], ["Zr", "2c", 0, 0, 0.5], ["Zr", "4i", 0.3316, 0, 0.6827], ["Zr", "4i", 0.3374, 0, 0.1528], ["N", "4i", 0.166, 0, 0.0833], ["N", "4i", 0.4963, 0, 0.7494]], "relaxed_in": "r²SCAN", "starting_structure": "a calculated one from the Alexandria database"}, "ground_state": {"method": "r²SCAN", "program": "dft", "energy_above_hull_meV_per_atom": 66, "magnetic_order": "none"}, "notes_on_the_results": {"notes": ["The plasma frequency is 4.31 eV along b, 2.61 at 8° from c and 2.12 at 8° from the normal to the bc plane, with a root mean square of 3.15. On their own k-mesh, these sums have 0.39 states per eV and atom at the Fermi level.", "The resistivity times λ is 11.4 × 10⁻¹⁶ Ω m² along b, 28.9 at 11° from c and 38.6 at 11° from the normal to the bc plane, with a harmonic mean of 20.2."]}, "run_times": {"this_property": ["r²SCAN single point with band energies, 5 runs (10 atoms, 288 k-points): from 11 s (bands at 384 k-points) to 19 s (bands at 1,102 k-points) on 16 vCPUs (AMD EPYC), summing to 68 s.", "BoltzTraP2, band interpolation and Boltzmann transport, 3 runs (10 atoms, 5 bands): from 3 s (144 irreducible k-points) to 6 s (1,102 irreducible k-points) on 4 vCPUs (AMD EPYC), summing to 12 s.", "Together these used 19 vCPU-minutes."]}}